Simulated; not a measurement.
{"material": "amorphous SiO₂/largely crystalline HfO₂ with an oxide layer of 75% Y and 25% W", "family": "dipole layers between amorphous silica and largely crystalline hafnia", "design": {"dopant": "Y", "codopant": "W", "share": 25}, "added_cations_1e14_per_cm2": {"W": 1.81, "Y": 5.44}, "method": "Learned potentials made this structure. NEP89 quenched the two films, and PET-MAD relaxed them, and then, with every mass set to 25 u, melted the middle of the stack at 5000 K, held it at 3200 K for 4.5 ps, cooled it to 1400 K in 9 ps and then to 100 K, and relaxed it. r²SCAN at 500 eV (PAW, Γ point, dipole correction) then relaxed it for up to 12 steps, towards 0.12 eV/Å. Atoms tagged 0 stayed where the potentials put them, and those tagged 2 moved as one body. The undoped stacks' and crystalline oxides' values were calculated beforehand in the DFT code, with the same PAW files. A threshold shift is the vacuum step of a blank, which is the same stack with a layer of HfO₂, less this stack's.", "check_against_measurements": "This method missed its check: for six elements, differences between mean shifts were 0.32 V off, where 0.25 was allowed and predicting no change gives 0.44. That supports a large change's direction, and not its size. The other quantities are unchecked. No measured shift was compared for W. Measured with Y alone, in other stacks: −0.14 V for 0.1 nm of its oxide, and −0.22 V for 0.7 nm (Zheng et al., IEEE Transactions on Electron Devices, 2022).", "limits": "There is no silicon channel, gate metal or fixed charge, and the layer was put at the interface by hand. The potentials have no explicit long-range electrostatics. PET-MAD's energies favour large dipoles more than r²SCAN's do, so it probably exaggerates differences between layers. The slab's free faces can set its gap. The melt's height is fixed by an assumed volume for each oxide, which the added thickness mostly repeats.", "note": "This is one small glass. Its step scatters from glass to glass by 0.6 to 1.2 V, depending on the layer, so only the mean of many is a prediction. A state's shares are as the DFT code divides it among the atoms, and another division would give other shares.", "zero_of_the_shifts": "The blank only adds HfO₂ to HfO₂, which should shift nothing, yet its vacuum step lies 0.26 ± 0.05 V from that of the stack with no layer, for an unknown cause. So the zero of these shifts is unsure by about that much, and those from the blank were mostly more negative than the measured ones.", "threshold_shift_of_all_cells_V": {"mean": -0.401, "standard_error": 0.072, "cells": 128, "mean_from_the_stack_with_no_layer": -0.137}, "r2SCAN": {"vacuum_step_hafnia_less_silica_eV": -0.012, "slab_gap_eV": 3.045, "highest_filled_state_shares": {"O": 0.95, "Si": 0.0, "Hf": 0.05, "Y": 0.0, "W": 0.0}, "lowest_empty_state_shares": {"O": 0.37, "Si": 0.02, "Hf": 0.0, "Y": 0.03, "W": 0.58}, "threshold_shift_V": -1.61, "largest_force_left_eV_per_angstrom": 0.324, "dopants": {"W": {"effective_coordination_number": 4.86, "oxygen_bond_angstrom": 1.855, "share_of_its_oxygens_on_Si": 0.3, "share_of_its_oxygens_on_Hf": 0.1}, "Y": {"effective_coordination_number": 5.33, "oxygen_bond_angstrom": 2.279, "share_of_its_oxygens_on_Si": 0.33, "share_of_its_oxygens_on_Hf": 0.42}}, "Si_O_Si_bridges": 43, "oxygens_on_one_Si": 10, "O_O_bonds": 0}, "structure_from_the_learned_potentials": {"cell_angstrom": [10.5, 10.5, 30.0], "elements": "O Si O Si O O O Si Si Si Si O O O O O O O Si O O O O O O O O Si Si O O O Si Si Si Si O O O O O Si O Si Si O O Si O O O Si Si Si O O Si O O O O O O O O O O Si Si O O Si O O O O Hf O Hf O Hf O O O O O O O Hf O O O O Hf O Hf Hf Hf Hf Hf O O O O O O O O Hf Hf O O O O O O O O Hf Hf O O Hf O Hf O O Hf O Hf O Hf O O Hf O Hf O Hf Hf O Hf O O O O Y W Y O O W Y O Y O Y O O O O O O O O Y O", "tags": "11100011011101111000110011011101001011001111000111100000000100000100000112211211111112122112122122112222121111211122211212222222211211212212112211111111111111111111111", "positions_angstrom": [[8.405, 6.92, 12.283], [4.693, 2.161, 13.957], [6.786, 2.473, 10.315], [8.991, 2.382, 6.564], [5.299, 9.043, 7.464], [9.316, 6.219, 5.478], [9.456, 8.406, 16.233], [9.582, 1.476, 11.508], [4.609, 7.704, 8.047], [1.922, 3.098, 11.224], [6.982, 2.902, 11.888], [1.766, 9.936, 10.346], [9.418, 9.768, 7.826], [0.346, 2.576, 11.674], [6.901, 5.53, 9.731], [0.447, 7.928, 11.869], [4.259, 5.149, 9.88], [3.86, 3.095, 8.352], [1.38, 1.75, 6.924], [6.755, 5.609, 5.471], [2.545, 3.693, 12.572], [4.926, 7.59, 9.638], [10.026, 8.776, 5.478], [5.055, 3.831, 6.212], [4.78, 3.451, 14.958], [8.993, 1.191, 10.022], [8.08, 2.36, 7.918], [5.484, 6.158, 10.19], [9.928, 6.597, 11.727], [0.93, 4.55, 14.899], [10.437, 7.407, 7.676], [5.454, 2.911, 12.581], [5.292, 5.45, 6.145], [2.692, 6.386, 6.496], [2.54, 0.698, 9.614], [8.342, 5.941, 9.104], [5.727, 6.276, 11.815], [9.592, 5.868, 10.234], [0.071, 2.704, 6.837], [8.96, 0.892, 5.86], [1.932, 4.085, 9.932], [0.512, 7.982, 16.468], [8.292, 1.988, 12.388], [0.458, 9.395, 11.162], [9.948, 10.167, 6.328], [8.339, 5.241, 7.664], [8.464, 3.611, 5.646], [7.59, 1.536, 9.222], [10.314, 0.111, 12.063], [1.08, 7.691, 14.868], [3.182, 1.577, 14.19], [4.161, 2.634, 6.83], [5.199, 0.071, 7.979], [8.218, 5.172, 6.044], [0.951, 0.298, 6.325], [2.693, 2.35, 6.158], [10.4, 7.28, 6.045], [2.547, 5.174, 7.589], [3.906, 0.121, 8.957], [9.871, 9.031, 10.073], [8.208, 7.57, 8.945], [5.4, 6.366, 7.512], [3.919, 6.022, 5.461], [6.625, 0.3, 8.686], [1.715, 1.569, 8.487], [2.756, 1.754, 10.82], [4.995, 1.237, 6.852], [9.597, 8.398, 8.676], [3.162, 4.442, 8.916], [3.12, 7.67, 7.39], [1.366, 6.71, 5.644], [7.176, 5.938, 12.661], [7.516, 4.41, 12.168], [1.844, 9.675, 24.534], [1.845, 6.178, 24.539], [5.266, 4.128, 18.82], [3.972, 4.464, 20.414], [1.842, 2.675, 24.535], [6.628, 9.614, 19.136], [7.864, 7.647, 18.644], [4.044, 0.888, 20.373], [0.216, 4.366, 18.901], [8.051, 1.017, 18.694], [5.384, 6.064, 20.787], [5.397, 7.961, 19.022], [4.249, 4.428, 22.525], [5.505, 0.908, 18.95], [9.498, 4.433, 22.524], [2.995, 7.926, 24.11], [5.409, 9.717, 20.877], [0.189, 9.836, 20.876], [9.502, 7.925, 22.526], [2.841, 6.168, 20.701], [2.991, 0.926, 24.107], [6.77, 0.928, 22.722], [1.35, 6.251, 19.135], [0.409, 9.676, 23.005], [5.66, 6.177, 23.009], [3.981, 7.907, 20.432], [9.139, 7.811, 20.391], [9.495, 0.932, 22.522], [1.524, 4.428, 22.72], [9.535, 9.68, 24.473], [9.533, 2.68, 24.475], [0.061, 8.038, 19.047], [9.537, 6.177, 24.481], [8.132, 2.614, 20.756], [0.113, 6.151, 20.826], [1.456, 9.613, 19.266], [9.291, 4.373, 20.378], [6.774, 4.429, 22.719], [3.2, 5.73, 15.169], [2.6, 7.933, 18.922], [2.888, 2.692, 20.361], [4.245, 0.927, 22.525], [7.096, 6.177, 24.538], [4.286, 9.678, 24.483], [2.47, 2.77, 17.028], [6.738, 2.596, 19.329], [8.24, 0.928, 24.107], [2.896, 9.686, 20.722], [4.286, 6.175, 24.478], [8.245, 7.926, 24.109], [1.529, 7.927, 22.719], [2.991, 4.425, 24.109], [7.093, 2.679, 24.536], [6.776, 7.926, 22.721], [5.656, 2.678, 23.009], [7.095, 9.676, 24.536], [9.375, 0.958, 20.37], [0.183, 0.959, 18.693], [5.657, 9.676, 23.01], [0.168, 2.615, 20.801], [8.151, 9.622, 20.462], [0.406, 2.678, 23.006], [4.741, 0.176, 16.253], [8.243, 4.428, 24.108], [1.52, 0.927, 22.718], [1.54, 2.778, 18.864], [0.408, 6.178, 23.009], [5.4, 2.652, 20.904], [6.608, 6.059, 19.085], [4.251, 7.933, 22.528], [4.283, 2.677, 24.477], [2.716, 0.698, 18.695], [8.098, 6.085, 20.628], [4.087, 4.504, 16.903], [6.345, 10.406, 15.472], [9.498, 0.218, 16.839], [2.741, 4.727, 18.676], [6.959, 9.495, 17.072], [1.589, 6.08, 14.177], [7.347, 7.429, 16.19], [6.615, 5.992, 14.15], [4.456, 5.139, 13.448], [6.016, 6.011, 17.105], [1.175, 2.579, 14.13], [5.721, 0.922, 13.983], [0.928, 6.586, 17.122], [0.154, 5.671, 12.822], [2.714, 6.374, 12.816], [0.509, 1.173, 15.567], [7.821, 4.304, 18.863], [7.815, 0.957, 15.61], [1.21, 9.387, 17.011], [2.598, 0.679, 16.424], [6.561, 8.852, 14.634]]}, "structure_after_r2SCAN": {"cell_angstrom": [10.5, 10.5, 30.0], "elements": "O Si O Si O O O Si Si Si Si O O O O O O O Si O O O O O O O O Si Si O O O Si Si Si Si O O O O O Si O Si Si O O Si O O O Si Si Si O O Si O O O O O O O O O O Si Si O O Si O O O O Hf O Hf O Hf O O O O O O O Hf O O O O Hf O Hf Hf Hf Hf Hf O O O O O O O O Hf Hf O O O O O O O O Hf Hf O O Hf O Hf O O Hf O Hf O Hf O O Hf O Hf O Hf Hf O Hf O O O O Y W Y O O W Y O Y O Y O O O O O O O O Y O", "tags": "11100011011101111000110011011101001011001111000111100000000100000100000112211211111112122112122122112222121111211122211212222222211211212212112211111111111111111111111", "positions_angstrom": [[8.56, 6.664, 12.328], [5.05, 1.597, 13.945], [6.822, 2.41, 10.258], [8.991, 2.382, 6.564], [5.299, 9.043, 7.464], [9.316, 6.219, 5.478], [9.747, 7.543, 16.13], [9.624, 1.359, 11.43], [4.609, 7.704, 8.047], [1.825, 3.006, 11.23], [7.057, 2.698, 11.836], [1.804, 9.868, 10.305], [9.418, 9.768, 7.826], [0.255, 2.517, 11.324], [6.908, 5.535, 9.724], [0.517, 7.826, 11.851], [4.294, 5.146, 9.846], [3.86, 3.095, 8.352], [1.38, 1.75, 6.924], [6.755, 5.609, 5.471], [2.358, 3.438, 12.697], [4.936, 7.583, 9.642], [10.026, 8.776, 5.478], [5.055, 3.831, 6.212], [5.243, 2.818, 15.001], [8.978, 1.017, 9.974], [8.08, 2.36, 7.918], [5.496, 6.154, 10.223], [10.044, 6.471, 11.635], [0.647, 4.084, 14.639], [10.437, 7.407, 7.676], [5.577, 2.494, 12.558], [5.292, 5.45, 6.145], [2.692, 6.386, 6.496], [2.537, 0.679, 9.617], [8.342, 5.941, 9.104], [5.814, 6.216, 11.839], [9.638, 5.844, 10.134], [0.071, 2.704, 6.837], [8.96, 0.892, 5.86], [1.994, 4.08, 9.997], [0.802, 7.094, 16.332], [8.344, 1.82, 12.338], [0.526, 9.311, 11.161], [9.948, 10.167, 6.328], [8.339, 5.241, 7.664], [8.464, 3.611, 5.646], [7.628, 1.478, 9.194], [10.384, 0.033, 12.033], [1.367, 6.888, 14.739], [3.534, 1.074, 14.097], [4.161, 2.634, 6.83], [5.199, 0.071, 7.979], [8.218, 5.172, 6.044], [0.951, 0.298, 6.325], [2.693, 2.35, 6.158], [10.4, 7.28, 6.045], [2.547, 5.174, 7.589], [3.906, 0.121, 8.957], [9.933, 8.949, 10.078], [8.208, 7.57, 8.945], [5.4, 6.366, 7.512], [3.919, 6.022, 5.461], [6.625, 0.3, 8.686], [1.715, 1.569, 8.487], [2.748, 1.714, 10.829], [4.995, 1.237, 6.852], [9.597, 8.398, 8.676], [3.162, 4.442, 8.916], [3.12, 7.67, 7.39], [1.366, 6.71, 5.644], [7.247, 5.767, 12.618], [7.463, 4.238, 12.078], [2.151, 8.743, 24.369], [2.152, 5.245, 24.373], [5.578, 3.246, 18.671], [4.275, 3.541, 20.269], [2.149, 1.743, 24.369], [6.932, 8.711, 18.976], [8.151, 6.787, 18.483], [4.356, -0.025, 20.209], [0.498, 3.452, 18.73], [8.347, 0.086, 18.562], [5.688, 5.144, 20.625], [5.695, 7.048, 18.872], [4.556, 3.496, 22.36], [5.794, 0.004, 18.768], [9.805, 3.501, 22.358], [3.301, 6.994, 23.945], [5.713, 8.807, 20.702], [0.488, 8.91, 20.709], [9.809, 6.993, 22.36], [3.143, 5.246, 20.542], [3.298, -0.006, 23.942], [7.076, -0.004, 22.556], [1.65, 5.33, 18.99], [0.715, 8.743, 22.84], [5.966, 5.245, 22.844], [4.284, 6.993, 20.277], [9.447, 6.915, 20.242], [9.802, -0.0, 22.357], [1.831, 3.496, 22.555], [9.842, 8.747, 24.308], [9.84, 1.748, 24.309], [0.368, 7.124, 18.904], [9.844, 5.245, 24.315], [8.439, 1.7, 20.589], [0.407, 5.221, 20.662], [1.762, 8.697, 19.111], [9.583, 3.465, 20.213], [7.08, 3.496, 22.554], [3.18, 4.622, 15.004], [2.908, 7.013, 18.768], [3.192, 1.765, 20.222], [4.552, -0.005, 22.359], [7.403, 5.245, 24.372], [4.593, 8.746, 24.317], [2.616, 1.918, 16.784], [7.044, 1.686, 19.164], [8.547, -0.004, 23.941], [3.2, 8.781, 20.547], [4.593, 5.243, 24.313], [8.552, 6.994, 23.943], [1.836, 6.994, 22.553], [3.298, 3.493, 23.943], [7.399, 1.747, 24.37], [7.083, 6.994, 22.555], [5.962, 1.746, 22.843], [7.402, 8.744, 24.37], [9.664, 0.027, 20.215], [0.482, 0.042, 18.545], [5.964, 8.744, 22.844], [0.486, 1.698, 20.609], [8.45, 8.714, 20.318], [0.713, 1.746, 22.84], [4.979, -0.738, 15.951], [8.55, 3.496, 23.943], [1.827, -0.006, 22.553], [1.808, 1.858, 18.767], [0.715, 5.246, 22.844], [5.707, 1.728, 20.728], [6.917, 5.166, 18.944], [4.558, 7.001, 22.362], [4.589, 1.745, 24.312], [3.013, -0.177, 18.514], [8.398, 5.186, 20.455], [4.453, 3.809, 16.814], [6.67, 9.715, 15.289], [9.822, -0.618, 16.68], [3.024, 3.771, 18.544], [7.153, 8.673, 16.89], [1.73, 5.331, 13.857], [7.616, 6.685, 16.068], [6.721, 5.617, 14.122], [4.712, 4.6, 13.444], [6.277, 5.188, 16.959], [1.693, 2.18, 14.748], [6.109, 0.386, 13.884], [1.255, 5.717, 16.996], [0.414, 5.396, 12.426], [3.112, 5.883, 12.787], [0.821, 0.363, 15.468], [8.123, 3.398, 18.701], [8.075, 0.282, 15.67], [1.511, 8.497, 16.875], [2.891, -0.26, 16.283], [7.102, 8.278, 14.363]]}, "run_times": ["melt and quench of 2 cells with the learned potential PET-MAD, 64 runs (167 atoms): 2,083 to 6,681 s each on 4 vCPUs (AMD EPYC, Intel Xeon).", "r²SCAN relaxation, 128 runs (167 atoms): 107 to 625 s each on 16 vCPUs (AMD EPYC, Intel Xeon).", "HSE06 single point, 4 runs (167 atoms): 434 to 575 s each on 16 vCPUs (AMD EPYC)."]}